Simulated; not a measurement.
{"formula": "Cs3AcNp2O9", "space_group": "P-3m1", "property": "magnetic ground state among collinear orders", "method": {"name": "r²SCAN", "program": "dft", "known_error": "On compounds of Ce, Yb and the actinides in our tests, it told rightly whether a magnet has a net moment or is an antiferromagnet in 29 of 41, and gave moments to 30 of 43 that have no magnetic order."}, "notes": ["The moments are spins alone, and a site's is that within a sphere whose radius is about 0.4 of its atom's shortest bond.", "A label such as O2 counts that element's sites, in the structure's order.", "The values with spin–orbit coupling rest on a further run, with no atom moved and the spins started along c. All the others leave it out. A small change in an actinide's spin doesn't show that the coupling matters little.", "A partly filled 5f shell has several states in r²SCAN, and a calculation can end in one that is up to 0.1 eV per atom above the lowest, with another gap and another ranking of the magnetic orders.", "The moments on neptunium are the spins alone, without the orbital moment, which opposes the spin and is usually as large or larger. The real moments on neptunium, and their order, may be quite different, or they may vanish.", "r²SCAN puts the filled 5f levels of neptunium too high and the empty ones too low, so the real gap may be much wider than r²SCAN's, as it was by 1.5 to 2 eV in our tests of three dioxides.", "With spin–orbit coupling a gap in r²SCAN is usually too narrow, so it needn't be nearer the real one than the gap without."], "caution": "Some of these results are doubtful; see the notes after them.", "values": {"magnetic_order": "antiferromagnetic", "kind_of_order_is_decided_in_this_method": true, "net_moment_μB_per_formula_unit": 0.0, "site_moments_μB": {"Np": [1.05, -1.05], "O2": [0.05, -0.05]}, "with_spin_orbit": {"sizes_of_spin_moments_μB": {"Np": 0.98}}, "without_it_on_the_same_k_points": {"sizes_of_spin_moments_μB": {"Np": 1.05}}, "list_of_orders": [{"order": "the ground state's order (spins opposed in all of the Np–Np pairs at 4.37 Å and all at 6.49 Å)", "energy_meV_per_magnetic_atom": -17.4}, {"order": "spins opposed in all of the Np–Np pairs at 4.37 Å and none at 6.49 Å", "energy_meV_per_magnetic_atom": -16.7}, {"order": "spins opposed in 2/3 of the Np–Np pairs at 4.37 Å and 1/3 at 6.49 Å", "energy_meV_per_magnetic_atom": -11.9}, {"order": "spins opposed in 2/3 of the Np–Np pairs at 4.37 Å and 2/3 at 6.49 Å", "energy_meV_per_magnetic_atom": -11.0}, {"order": "parallel spins", "energy_meV_per_magnetic_atom": 0}]}, "structure": {"cell": {"a": 6.327, "c": 7.766}, "sites": [["Cs", "1a", 0, 0, 0], ["Cs", "2d", "1/3", "2/3", 0.3357], ["Ac", "1b", 0, 0, 0.5], ["Np", "2d", "1/3", "2/3", 0.8453], ["O", "3e", 0.5, 0, 0], ["O", "6i", 0.1844, 0.8156, 0.6932]], "relaxed_in": "r²SCAN", "starting_structure": "a calculated one from the Alexandria database"}, "ground_state": {"method": "r²SCAN", "program": "dft", "energy_above_hull_meV_per_atom": 41}, "notes_on_the_results": {"notes": ["By their coarse meshes of k-points, the list's energies can be several meV off.", "Spins are opposed in all of the Np–Np pairs at 4.37 Å and in none at 6.33 Å. The spins form alternating (001) layers, 2.4 to 5.4 Å apart. The pairs that O bridges at over 140° are Np–O–Np at 4.37 Å (180°), all opposed.", "This is the lowest state found from nine collinear starts. The list's distances and energies, per Np, are from rougher runs with fewer k-points, on the structure relaxed from parallel spins. With the full k-points, and relaxed only where that promised a gain, this state lies 17.5 meV per Np below parallel spins. Relaxing this order promised next to no gain, so its structure is the one to which the parallel start relaxed. The list leaves out further states, from −6.3 up."]}}